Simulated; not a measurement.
{"formula": "Sc8RhIn3", "space_group": "P6_3mc", "property": "electric field gradients and quadrupole couplings", "method": {"name": "r²SCAN", "program": "dft", "known_error": "In our tests on 74 crystals, 83 quadrupole couplings of various elements lay typically 10% from the measured ones, and within 25% four times in five, though small ones can be far off."}, "notes": ["The gradients are for atoms at rest. Vzz is the tensor's principal value of largest size. A coupling is the size of eQVzz/h, for the isotope's tabulated quadrupole moment Q (Stone, IAEA, INDC(NDS)-0833, 2021). A site's number counts its element's sites in the structure's order.", "Spin–orbit coupling is left out, which can move the gradients at and beside In. In our tests it moved some heavy elements' by next to nothing, and Bi's in Bi₂Se₃ by over half."], "caution": "Some of these results are doubtful; see the notes after them.", "structure": {"cell": {"a": 9.783, "c": 6.487}, "sites": [["Sc", "2a", 0, 0, 0], ["Sc", "2b", "1/3", "2/3", 0.1139], ["Sc", "6c", 0.1773, 0.8227, 0.7744], ["Sc", "6c", 0.4722, 0.5278, 0.4912], ["Rh", "2b", "1/3", "2/3", 0.7132], ["In", "6c", 0.1634, 0.8366, 0.2458]], "relaxed_in": "r²SCAN", "starting_structure": "a guess, made by putting other elements into another crystal's structure, and relaxing or resizing it with learned potentials"}, "values": {"sites": {"Sc1": {"Vzz_1e21_V_per_m2": -2.65, "asymmetry": 0.0, "isotope": "45Sc", "quadrupole_coupling_size_MHz": 14.1, "highest_NQR_line_MHz": 3.02}, "Sc2": {"Vzz_1e21_V_per_m2": -1.85, "asymmetry": 0.0, "isotope": "45Sc", "quadrupole_coupling_size_MHz": 9.85, "highest_NQR_line_MHz": 2.11}, "Sc3": {"Vzz_1e21_V_per_m2": -3.17, "asymmetry": 0.44, "isotope": "45Sc", "quadrupole_coupling_size_MHz": 16.9, "highest_NQR_line_MHz": 3.54}, "Sc4": {"Vzz_1e21_V_per_m2": -3.3, "asymmetry": 0.41, "isotope": "45Sc", "quadrupole_coupling_size_MHz": 17.6, "highest_NQR_line_MHz": 3.7}, "Rh": {"Vzz_1e21_V_per_m2": 3.35, "asymmetry": 0.0}, "In": {"Vzz_1e21_V_per_m2": 5.2, "asymmetry": 0.49, "Vzz_axis": "towards a neighbouring Sc", "isotope": "115In", "quadrupole_coupling_size_MHz": 97.1, "highest_NQR_line_MHz": 15.9}}}, "ground_state": {"method": "r²SCAN", "program": "dft", "energy_above_hull_meV_per_atom": 0, "magnetic_order": "none"}, "notes_on_the_results": {"notes": ["By Löwdin's projections, In's p orbital along the axis of Vzz holds 0.96 electrons, and the two across it 1.04 each on average. These counts move charge from anions to cations, so they compare only between sites with like neighbours, and to about 0.03 electron. In our tests an imbalance of under 0.2 electron followed the gradient poorly.", "At Sc1, Sc2, Sc3, Sc4 and Rh, a coarser mesh of k-points may change the gradient by up to a quarter, or by 0.04 × 10²¹ V/m² where it is small."]}, "run_times": {"this_property": ["r²SCAN single point with electric field gradients, 2 runs (24 atoms): 14 s (200 k-points) and 49 s (490 k-points) on 16 vCPUs.", "r²SCAN single point (24 atoms, 200 k-points): 75 s on 16 vCPUs (Intel Xeon).", "Together these used 37 vCPU-minutes."]}}